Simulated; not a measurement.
{"formula": "C10H8N4O2", "space_group": "P2_1/c", "property": "orbital make-up of the electronic states", "method": {"name": "r²SCAN+rVV10, with Löwdin's projections of the states", "program": "our DFT code", "known_error": "In our tests on 61 crystals, our DFT code and VASP agreed within 0.05 eV on a centre and 1 point on a share nine times in ten, but another choice of orbitals often changes a share by 10 to 60% of itself, and typically moves a centre by 0.1 eV, or by 0.3 for an early metal's d and 0.7 for a metal's p."}, "notes": ["Our DFT code projects the states on free atoms' orbitals, made orthogonal by Löwdin's method, and our own script averages over energy, so counts and shares are approximate.", "A shell's centre is the mean energy of the middle 80% of its filled states, over all its element's atoms, and its marks are the means around their 10% and 90% points. Its count includes its share of the bonds, so a formally empty shell has one too.", "Energies are from the valence-band top, and states are counted down to −12 eV. A shell may have gaps between its marks, so its centre is a mean and needn't be a level. Weight in a distant band can pull a mark far out, and the centre too.", "The shares of the highest filled and the lowest empty state are means over any states that are degenerate with them. Those within 0.3 eV can differ, since a flatter band nearby can outweigh that state.", "The rest of the states lies in shells that aren't named, such as most elements' outer s, or in no orbital, as between the atoms."], "caution": "Some of these results are doubtful; see the notes after them.", "values": {"filled_shells": {"C 2p": {"electrons_per_atom": 2.5, "centre_eV": -5.13, "lower_mark_eV": -9.3, "upper_mark_eV": -1.5}, "H 1s": {"electrons_per_atom": 0.7, "centre_eV": -5.39, "lower_mark_eV": -10.3, "upper_mark_eV": -2.6}, "O 2p": {"electrons_per_atom": 4.1, "centre_eV": -4.74, "lower_mark_eV": -8.3, "upper_mark_eV": -1.3}, "N 2p": {"electrons_per_atom": 3.6, "centre_eV": -3.17, "lower_mark_eV": -8.5, "upper_mark_eV": -0.6}}, "shares_within_0.3_eV_of_the_valence_band_top_percent": {"C 2p": 52, "N 2p": 22, "O 2p": 22, "H 1s": 3, "the rest": 1}, "shares_within_0.3_eV_of_the_conduction_band_bottom_percent": {"C 2p": 45, "N 2p": 42, "O 2p": 10, "H 1s": 1, "the rest": 2}, "shares_of_the_highest_filled_state_percent": {"C 2p": 54, "O 2p": 22, "N 2p": 20, "H 1s": 2, "the rest": 1}, "shares_of_the_lowest_empty_state_percent": {"C 2p": 44, "N 2p": 40, "O 2p": 13, "H 1s": 1, "the rest": 2}}, "structure": {"cell": {"a": 4.758, "b": 16.393, "c": 6.384, "beta": 107.5}, "sites": [["C", "4e", 0.0231, 0.0832, 0.4509], ["C", "4e", 0.1285, 0.5567, 0.889], ["C", "4e", 0.1463, 0.0275, 0.3455], ["C", "4e", 0.1756, 0.1963, 0.2812], ["C", "4e", 0.3817, 0.6019, 0.6569], ["H", "4e", 0.081, 0.1721, 0.1161], ["H", "4e", 0.1404, 0.2384, 0.783], ["H", "4e", 0.2568, 0.0462, 0.2272], ["H", "4e", 0.4095, 0.1813, 0.3415], ["O", "4e", 0.0248, 0.1628, 0.4262], ["N", "4e", 0.2391, 0.6158, 0.799], ["N", "4e", 0.486, 0.0993, 0.9704]], "relaxed_in": "r²SCAN+rVV10", "starting_structure": "a measured one from the Crystallography Open Database"}, "ground_state": {"method": "r²SCAN+rVV10", "program": "our DFT code", "energy_above_hull_meV_per_atom": 374, "magnetic_order": "none"}, "notes_on_the_results": {"notes": ["What a shell has below the lowest energy that is counted, as in the 2s bands of N, O and F, is left out, so its count can be short. That limit may run through a band here, so the marks and centres of H 1s may depend on it.", "The remaining notes are on the crystal's structure and ground state.", "Its volume ends 6% smaller than in the measured structure from which it began. The calculation leaves out thermal and zero-point expansion.", "In our tests on crystals of molecules, so narrow a gap in r²SCAN+rVV10 was typically 25 to 40% narrower than HSE06's, which may itself be too narrow."]}, "run_times": {"this_property": ["Our DFT code, r²SCAN+rVV10 single point with density of states (48 atoms, 72 k-points, 432-point k-mesh for the density of states): 1.9 min on 16 vCPUs (Intel Xeon)."]}}